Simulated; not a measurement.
{"formula": "FeAlO4", "space_group": "I4_1md", "property": "altermagnetism and spin splitting", "method": {"name": "r²SCAN+U (U = 2.5 eV on Fe)", "program": "dft", "known_error": "Its classing of a given order agreed with a second analysis for all 137 antiferromagnets in our tests, so it is as sure as the calculated order and structure."}, "notes": ["These values belong to the calculated collinear order, which may well not be the real one, and another order would have others.", "In the calculated order, spins are opposed in half of the Fe–Fe pairs at 3.40 Å. The real crystal's pattern can be another.", "The remaining notes are on the crystal's structure and ground state.", "A non-collinear magnetic order, of which none was calculated, may be lower.", "r²SCAN+U can choose the wrong magnetic order, or give one to a crystal that really has none."], "caution": "The crystal's structure or ground state is in some doubt; see the notes after the results.", "values": {"is_altermagnet": false, "largest_spin_moment_within_a_sphere_μB": 2.73, "best_other_order_less_best_altermagnet_meV_per_magnetic_atom": -6.4}, "structure": {"cell": {"a": 6.189, "c": 5.661}, "sites": [["Fe", "4a", 0, 0, 0], ["Al", "4a", 0, 0, 0.4823], ["O", "8b", 0, 0.304, 0.4842], ["O", "8b", 0, 0.3082, 0.9932]], "relaxed_in": "r²SCAN+U (U = 2.5 eV on Fe)", "starting_structure": "a calculated one from the Alexandria database"}, "ground_state": {"method": "r²SCAN+U", "program": "dft", "energy_above_hull_meV_per_atom": 198, "magnetic_order": "antiferromagnetic"}, "notes_on_the_results": {"notes": ["It isn't an altermagnet, since a translation takes one spin's atoms to the other's, which makes the two spins' bands the same at every k-point. Of the orders that were searched, the best altermagnet lies 6.4 meV per Fe higher. That compares the best order of each sort on the structure and k-points of the search's rougher runs, and so leaves out what each gains by relaxing.", "The remaining notes are on the crystal's structure and ground state.", "The crystal comes out as a metal with its U, which suits insulators: a U favours moments, and an order of charges or orbitals that would open a gap can be missed."]}}